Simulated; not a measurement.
{"formula": "C14H11LiO4", "space_group": "P-1", "property": "point defect", "of": {"defect": "Cl on O's site", "site": ["O", "2i", 0.344, 0.2774, 0.0992]}, "method": {"name": "DD-RSH-CAM supercell at one k-point, with the atoms held where r²SCAN+rVV10 left them after a search in PBEsol, and corrected for its size", "program": "VASP 6.6.1, with our DFT code for the band gap and the permittivities, and pydefect 0.10.1 for the correction", "known_error": "Seventeen donors' levels were 0.19 eV from measured ones on average, but the six deeper than 0.1 eV were 0.4 off and the worst 1.7."}, "notes": ["Charges from +1 to −1 were calculated, in a supercell of 120 atoms whose images lie 9.4 Å apart. There, at one mean-value k-point, away from Γ, VASP relaxed twelve defect structures with PBEsol, and then, with r²SCAN+rVV10, the best at each charge that the defect held. A relaxation stops, often at its first step in the second functional, once it is predicted to gain under 4 meV more in the first or 8 meV in the second, and that gain is counted. One that runs out of steps may have up to 50 meV left. The size correction (after Kumagai and Oba) uses a static permittivity of 2.6 to 4.2 by axis. Of three sites it is on the one that is lowest at a charge of +1, by 0.18 and 0.23 eV in PBEsol. Its other charges were started only there, and on another site its levels may differ. Of the four sites that O has, only three were calculated.", "Only the nearest neighbours are listed, so longer bonds may be left out.", "The remaining notes are on the crystal's structure and ground state.", "The gap in r²SCAN+rVV10 is typically 20 to 30% too narrow, by our tests."], "caution": "Some of these results are doubtful; see the notes after them.", "structure": {"cell": {"a": 5.359, "b": 8.265, "c": 13.14, "alpha": 95.68, "beta": 94.6, "gamma": 95.04}, "sites": [["Li", "2i", 0.2034, 0.0586, 0.0614], ["H", "2i", 0.0467, 0.1635, 0.6307], ["H", "2i", 0.0278, 0.444, 0.9216], ["H", "2i", 0.079, 0.2206, 0.2246], ["H", "2i", 0.1387, 0.3697, 0.3989], ["H", "2i", 0.1622, 0.7743, 0.2094], ["H", "2i", 0.185, 0.6673, 0.4798], ["H", "2i", 0.3712, -0.0054, 0.2929], ["H", "2i", 0.3631, 0.4583, 0.2624], ["H", "2i", 0.4161, 0.7665, 0.0404], ["H", "2i", 0.444, 0.3235, 0.6035], ["H", "2i", 0.4291, 0.1423, 0.4672], ["C", "2i", 0.0118, 0.2948, 0.7778], ["C", "2i", 0.0292, 0.7131, 0.6241], ["C", "2i", 0.0615, 0.7977, 0.7218], ["C", "2i", 0.1288, 0.2608, 0.6884], ["C", "2i", 0.1194, 0.4173, 0.8523], ["C", "2i", 0.2119, 0.7338, 0.5559], ["C", "2i", 0.278, 0.9035, 0.7519], ["C", "2i", 0.3164, 0.9948, 0.857], ["C", "2i", 0.3533, 0.3498, 0.6732], ["C", "2i", 0.3451, 0.5057, 0.8374], ["C", "2i", 0.4277, 0.8398, 0.5855], ["C", "2i", 0.4618, 0.4717, 0.7476], ["C", "2i", 0.461, 0.9234, 0.6832], ["C", "2i", 0.4616, 0.6394, 0.9138], ["O", "2i", 0.1379, 0.9928, 0.9135], ["O", "2i", 0.3388, 0.6643, 0.9958], ["O", "2i", 0.344, 0.2774, 0.0992], ["O", "2i", 0.4673, 0.931, 0.115]], "relaxed_in": "r²SCAN+rVV10", "starting_structure": "a measured one from the Crystallography Open Database"}, "values": {"host_band_gap_eV": 6.14, "stable_charges": [1, 0, -1], "transition_levels": [{"charges": "+1/0", "above_valence_band_eV": 3.61, "below_conduction_band_eV": 2.53}, {"charges": "0/-1", "above_valence_band_eV": 5.7, "below_conduction_band_eV": 0.44}]}, "ground_state": {"method": "r²SCAN+rVV10", "program": "our DFT code", "energy_above_hull_meV_per_atom": 153, "magnetic_order": "none"}, "notes_on_the_results": {"notes": ["VASP then ran DD-RSH-CAM on three of the defect's structures and on the perfect cell, with the atoms held. Those are the states that were stable in r²SCAN or might become so, and the hybrid hasn't tested any other charge. The valence-band top is the perfect cell's highest level, moved by r²SCAN's step from its k-point to the true top, and the gap of 6.1 eV is DD-RSH-CAM's by our DFT code. DD-RSH-CAM's share of exact exchange falls from 100% at short range to 36% at long range, which is the inverse of the crystal's electronic permittivity, and is half way between at 0.4 Å.", "As the Fermi level rises through the gap, the defect's charge goes from +1 to 0, then −1. (+1/0) lies 3.61 eV above the valence-band top and 2.53 eV below the conduction-band bottom. (0/−1) lies 5.70 eV above the valence-band top and 0.44 eV below the conduction-band bottom.", "Counting from the valence-band top, the study from r²SCAN+rVV10's energies, in HSE06's gap of 4.4 eV, has (+1/0) at 2.69 eV; (0/−1) at 4.32 eV. That puts (+1/0) 1.75 eV and (0/−1) 0.11 eV below HSE06's conduction-band bottom.", "At a charge of +1, it has 1 C at 1.76 Å, where O had 1 C at 1.23 Å, and lies 0.7 Å off the site. At a charge of 0, with one unpaired electron and 41% of the atoms' spin on two C, it has 1 C at 1.73 Å, where O had 1 C at 1.23 Å, and lies 0.6 Å off the site. At a charge of −1, it has 1 C at 1.80 Å, where O had 1 C at 1.23 Å, and lies 0.6 Å off the site.", "At a charge of +1, DD-RSH-CAM leaves a force of 2.0 eV/Å, net of any in the perfect cell, on an atom, so that state might gain up to some tenths of an eV by relaxing.", "In the study in r²SCAN, the last electron at a charge of −1 is bound hardly more deeply, if at all, than one that traps itself in the perfect crystal, which gains 0.46 eV with its self-interaction avoided. So it may belong or pass to the host, and that charge may not be stable. In our tests on nine oxides of Zn, Cd or main-group metals, DD-RSH-CAM's gap was always wider than the measured one, by 0.7 eV on average. So this gap may be too wide, and levels may lie nearer one edge or both than is given.", "The remaining notes are on the crystal's structure and ground state.", "Its volume ends 5% smaller than in the measured structure from which it began. The calculation leaves out thermal and zero-point expansion."]}, "run_times": {"this_property": ["Our DFT code, r²SCAN DFPT permittivity and Born charges with their ground state (60 atoms, 18 k-points, further k-points of its own for the field's response): 86 s on 16 vCPUs (Intel Xeon).", "Our DFT code, RPA@r²SCAN dielectric matrix at one q-point with its ground state (60 atoms, 2 k-points, 2,397 empty bands, 100 eV screening cutoff): 4.7 min on 16 vCPUs (Intel Xeon).", "Our DFT code, DD-RSH-CAM single point (60 atoms, 12 k-points): 7.0 min on 16 vCPUs (Intel Xeon).", "Our DFT code, DD-RSH-CAM's screened stand-in single point with band energies (60 atoms, 12 k-points, bands at 2 k-points): 6.2 min on 16 vCPUs (Intel Xeon).", "Our DFT code, r²SCAN single point, 2 runs (60 atoms): 10 s (18 k-points) and 20 s (80 k-points) on 16 vCPUs (AMD EPYC).", "Our DFT code, r²SCAN single point with band energies, 3 runs (60 atoms, 18 k-points): from 10 s (bands at 15 k-points) to 23 s (bands at 88 k-points) on 16 vCPUs (AMD EPYC), summing to 52 s.", "Our DFT code, HSE06 single point with band energies (60 atoms, 12 k-points, bands at 2 k-points): 2.4 min on 16 vCPUs (AMD EPYC).", "Our DFT code, r²SCAN single point with band energies (60 atoms, 36 k-points, bands at 4 k-points): 9 s on 16 vCPUs (AMD EPYC).", "Our DFT code, r²SCAN DFPT Γ-point phonons, permittivity and Born charges with their ground state (60 atoms, 18 k-points, further k-points of its own for the field's response): 89 s on 16 vCPUs (AMD EPYC).", "pydefect, finite-size charge corrections, 13 runs: 2 to 3 s each on 4 vCPUs (AMD EPYC), summing to 33 s.", "Its runs, timed or not, include those on the perfect crystal, and the semilocal search for the defect's structures."]}}